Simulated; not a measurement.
{"material": "amorphous Hf₆₃Al₁₉Si₁₈ oxide", "family": "amorphous high-κ oxides", "design": {"base": "Hf", "second": "Si", "second_percent": 18, "third": "Al", "third_percent": 19, "fourth": null, "fourth_percent": 0, "nitrogen": 0}, "nominal_atomic_percent": {"Al": 6.54, "Hf": 21.69, "O": 65.58, "Si": 6.2}, "method": "One cell of this glass, which learned potentials quenched from the melt and DFT then relaxed. One cell's values scatter about the glass's. Springs kept the hot anions from pairing. So fast a quench leaves more disorder than a real glass has, and the composition may really crystallise or unmix. VASP then calculated the cells in r²SCAN+rVV10 at one k-point, without spin. A cell counts as relaxed if no force is over 0.15 eV/Å. A learned potential proposes how the ions follow a strain or a field, and directions in which it slides are pinned. That can leave one cell's modulus a fifth too high. The moduli are Voigt's averages, an upper bound. Neighbours are counted within 1.32 times the cation's usual distance to its three nearest anions, and their means are over the cations. The mean bond length averages each kind of bond's median. The formation energy is from the elements' crystals and molecules, whose runs had their own cutoff and k-meshes, with no correction. The electrons' responses are plain r²SCAN's. The spectrum is of independent electrons on a finer mesh, with the empty bands raised by HSE06's shift. Tauc's line is fitted where α is 30,000 to 200,000 per cm, and no gap is given where it ends well below the cells' lowest transitions. The index is at 633 nm, from ε∞ in a finite field, with that spectrum's dispersion.", "check_against_measurements": {"summary": "Against measurements on dense films and bulk glasses of oxides and oxynitrides, this method's mean error, and its root-mean-square error in a change, were: density 1% low and 5% (45 cases); Young's modulus 18% low and 21% (29 cases); index 1% high and 3% (34 cases); dielectric constant κ 3% low and 37% (76 cases); Tauc gap 13% low and 23% (31 cases, and 1 with no value). Over amorphous materials of all sorts, they were 1% high and 2% for 50 bond lengths, and 1% high and 13% for 53 coordination numbers. No formation energy or thermal conductivity was compared.", "properties": {"density": {"bar": "met", "least_change_taken_as_resolved": "12%"}, "Young's modulus": {"bar": "missed, with an error in a change of 21% (23% among films), against a bar of 11% and 64% for predicting no change", "least_change_taken_as_resolved": "26%"}, "refractive index": {"bar": "missed, with an error in a change of 4.1% among films, against a bar of 3.5% and 19% for predicting no change", "least_change_taken_as_resolved": "7%"}, "dielectric constant κ": {"bar": "missed, with an error in a change of 37% (45% among films), against a bar of 15% and 90% for predicting no change", "least_change_taken_as_resolved": "57%"}, "Tauc gap": {"bar": "missed, with an error in a change of 23%, against a bar of 9% and 39% for predicting no change", "least_change_taken_as_resolved": "26%"}, "mean bond length": {"bar": "missed, with an error in a change of 2.7% among films, against a bar of 2% and 22% for predicting no change", "least_change_taken_as_resolved": "4%"}, "mean coordination number": {"bar": "missed, with an error in a change of 13% (15% among films), against a bar of 10% and 69% for predicting no change", "least_change_taken_as_resolved": "17%"}}}, "atoms_in_the_cell": {"Al": 6, "Hf": 21, "O": 65, "Si": 7}, "density_g_per_cm3": 6.835, "youngs_modulus_gpa": 114.744, "mean_coordination": 5.647, "mean_bond_length_angstrom": 2.002, "formation_energy_ev_per_atom": -3.459, "bulk_modulus_gpa": 107.706, "shear_modulus_gpa": 43.383, "failures": [], "structure_from_the_learned_potential": {"cubic_cell_side_angstrom": 10.783, "positions_angstrom": {"Al": [[2.175, 4.408, 5.34], [2.812, 4.308, 7.856], [8.308, 2.9, 8.092], [5.945, 6.802, 4.137], [9.759, 0.847, 10.166], [1.935, 0.463, 9.787]], "Hf": [[0.728, 7.129, 2.476], [2.807, 1.412, 4.106], [7.239, 9.966, 8.889], [10.248, 0.009, 2.816], [5.511, 4.524, 9.484], [8.409, 8.144, 3.126], [3.428, 7.281, 7.485], [10.77, 3.65, 9.481], [1.116, 3.834, 2.257], [7.055, 5.115, 1.703], [8.745, 6.788, 10.197], [5.875, 10.754, 2.75], [8.036, 3.194, 3.949], [4.889, 9.685, 5.875], [5.549, 2.01, 7.085], [4.407, 2.711, 1.394], [2.754, 5.959, 10.641], [0.048, 2.326, 5.925], [7.683, 1.937, 0.828], [8.072, 0.072, 5.693], [5.832, 8.039, 0.633]], "O": [[8.991, 9.871, 4.137], [1.715, 4.664, 9.211], [4.276, 0.966, 5.997], [4.096, 7.246, 0.325], [7.341, 8.208, 9.767], [3.63, 10.226, 4.085], [9.662, 0.958, 1.16], [0.246, 3.497, 0.617], [7.758, 0.313, 10.406], [4.296, 3.371, 7.992], [6.21, 3.05, 5.044], [8.567, 9.331, 7.031], [5.344, 9.716, 10.042], [7.486, 5.141, 3.683], [0.646, 9.409, 7.33], [2.882, 5.589, 6.57], [10.427, 5.19, 2.693], [2.606, 0.181, 8.223], [9.38, 1.654, 4.467], [7.286, 7.76, 4.624], [1.12, 5.625, 4.629], [4.651, 8.067, 4.365], [6.027, 6.815, 2.318], [5.613, 1.236, 8.988], [3.917, 4.203, 0.07], [7.657, 1.807, 6.835], [6.355, 3.463, 0.36], [5.109, 5.514, 4.917], [8.389, 3.543, 1.962], [1.182, 2.999, 4.28], [1.582, 0.742, 5.826], [4.555, 9.255, 1.961], [6.385, 10.432, 4.615], [7.133, 9.28, 1.911], [2.14, 5.463, 1.815], [1.271, 0.465, 3.163], [9.479, 10.333, 9.028], [6.348, 10.527, 7.087], [5.32, 4.04, 2.686], [6.6, 5.983, 10.553], [3.588, 3.479, 4.694], [9.37, 5.083, 9.536], [4.081, 5.839, 8.833], [4.611, 1.516, 3.098], [8.567, 6.714, 1.394], [2.913, 9.117, 6.418], [9.95, 3.197, 7.552], [7.339, 1.424, 2.769], [0.557, 1.537, 9.627], [10.215, 7.897, 9.44], [1.662, 3.42, 6.755], [10.37, 8.836, 2.223], [1.052, 7.209, 0.456], [5.133, 8.104, 7.15], [9.946, 0.578, 6.668], [6.832, 3.803, 8.197], [9.946, 7.057, 4.121], [2.134, 7.598, 9.055], [2.615, 2.526, 2.158], [1.183, 9.777, 10.38], [3.424, 0.999, 10.618], [9.606, 4.21, 5.043], [5.648, 1.057, 0.824], [8.87, 2.411, 9.754], [2.299, 8.082, 3.064]], "Si": [[9.967, 9.995, 7.541], [1.955, 10.346, 6.907], [0.918, 8.257, 9.956], [4.913, 0.481, 10.218], [3.684, 8.817, 3.279], [5.088, 4.041, 4.346], [10.305, 5.478, 4.306]]}}, "structure_relaxed_by_dft": {"cubic_cell_side_angstrom": 10.773, "positions_angstrom": {"Al": [[2.158, 4.411, 5.33], [2.819, 4.313, 7.845], [8.307, 2.904, 8.076], [5.953, 6.795, 4.141], [9.753, 0.85, 10.161], [1.941, 0.467, 9.781]], "Hf": [[0.71, 7.11, 2.485], [2.813, 1.418, 4.104], [7.247, 9.955, 8.88], [10.234, 0.023, 2.828], [5.505, 4.513, 9.478], [8.39, 8.143, 3.118], [3.436, 7.272, 7.482], [10.773, 3.645, 9.461], [1.097, 3.819, 2.258], [7.052, 5.1, 1.704], [8.738, 6.778, 10.188], [5.844, 10.74, 2.752], [8.02, 3.174, 3.958], [4.897, 9.676, 5.865], [5.557, 2.019, 7.066], [4.394, 2.7, 1.382], [2.738, 5.949, 10.64], [0.055, 2.311, 5.921], [7.677, 1.925, 0.831], [8.06, 0.058, 5.681], [5.834, 8.034, 0.625]], "O": [[8.976, 9.859, 4.135], [1.723, 4.669, 9.203], [4.272, 0.965, 5.985], [4.103, 7.218, 0.323], [7.342, 8.211, 9.777], [3.654, 10.228, 4.063], [9.662, 0.969, 1.165], [0.23, 3.484, 0.611], [7.757, 0.297, 10.412], [4.296, 3.366, 7.986], [6.178, 3.046, 5.04], [8.557, 9.307, 7.026], [5.337, 9.708, 10.028], [7.47, 5.131, 3.692], [0.653, 9.394, 7.324], [2.872, 5.592, 6.554], [10.398, 5.174, 2.702], [2.62, 0.159, 8.224], [9.401, 1.641, 4.427], [7.275, 7.773, 4.638], [1.098, 5.624, 4.624], [4.652, 8.063, 4.355], [6.052, 6.819, 2.324], [5.625, 1.254, 8.985], [3.911, 4.204, 0.075], [7.668, 1.832, 6.789], [6.344, 3.453, 0.358], [5.103, 5.518, 4.919], [8.378, 3.533, 1.975], [1.174, 2.998, 4.281], [1.591, 0.737, 5.827], [4.542, 9.239, 1.943], [6.38, 10.42, 4.607], [7.116, 9.282, 1.905], [2.113, 5.456, 1.818], [1.274, 0.467, 3.167], [9.466, 10.345, 9.006], [6.351, 10.547, 7.077], [5.307, 4.047, 2.677], [6.605, 5.973, 10.547], [3.568, 3.486, 4.674], [9.364, 5.069, 9.534], [4.079, 5.827, 8.817], [4.614, 1.537, 3.095], [8.578, 6.709, 1.394], [2.915, 9.098, 6.395], [9.952, 3.179, 7.546], [7.329, 1.414, 2.775], [0.561, 1.537, 9.609], [10.201, 7.901, 9.427], [1.665, 3.416, 6.752], [10.35, 8.831, 2.234], [1.046, 7.204, 0.46], [5.14, 8.124, 7.167], [9.935, 0.563, 6.644], [6.83, 3.8, 8.186], [9.906, 7.048, 4.124], [2.131, 7.588, 9.047], [2.61, 2.529, 2.161], [1.19, 9.772, 10.373], [3.43, 1.019, 10.609], [9.579, 4.189, 5.052], [5.651, 1.044, 0.829], [8.857, 2.406, 9.739], [2.284, 8.076, 3.066]], "Si": [[9.961, 9.974, 7.527], [1.966, 10.327, 6.899], [0.917, 8.249, 9.95], [4.918, 0.487, 10.205], [3.673, 8.803, 3.268], [5.069, 4.046, 4.334], [10.264, 5.469, 4.316]]}}, "run_times": ["melt and quench on the learned potential PET-MAD-S 1.6 (with VASP's single points, to correct its pressure), 6 runs (96 to 101 atoms): 3,646 to 8,245 s each on 4 vCPUs (AMD EPYC, Intel Xeon).", "r²SCAN+rVV10 relaxation in VASP, 6 runs (96 to 101 atoms): 320 to 785 s each on 16 vCPUs (AMD EPYC, Intel Xeon).", "r²SCAN response to a field in VASP, 4 runs (96 to 101 atoms): 764 to 2,063 s each on 16 vCPUs (AMD EPYC, Intel Xeon).", "r²SCAN+rVV10 force constants in VASP, 4 runs (96 to 101 atoms): 528 to 811 s each on 16 vCPUs (AMD EPYC).", "r²SCAN+rVV10 elastic constants in VASP, 6 runs (96 to 101 atoms): 749 to 1,691 s each on 16 vCPUs (AMD EPYC, Intel Xeon).", "HSE06 levels in VASP, 4 runs (96 to 101 atoms): 178 to 208 s each on 16 vCPUs (AMD EPYC, Intel Xeon).", "r²SCAN optical spectrum in VASP, 4 runs (96 to 101 atoms): 526 to 839 s each on 16 vCPUs (AMD EPYC, Intel Xeon)."]}